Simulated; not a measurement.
{"formula": "La3RhGa2", "space_group": "Pnma", "property": "plasma frequency and Fermi velocity", "method": {"name": "r²SCAN", "program": "The DFT code and BoltzTraP2 26.3.1", "known_error": "In our tests on 28 metals, its plasma frequencies missed the measured ones by 13% in the median and were mostly too high, most of all in the magnets Fe and FeSn, at 1.7 and 2.6 times the measured."}, "notes": ["BoltzTraP2 interpolated the bands from 425 irreducible k-points. The sums over the Fermi surface are at 300 K, without spin–orbit coupling. The plasma frequency is Drude's, unscreened. All electrons are taken to have one mean free path λ, which isn't calculated. Correlations that make electrons heavier are left out."], "structure": {"cell": {"a": 12.566, "b": 4.214, "c": 12.395}, "sites": [["La", "4c", 0.0436, 0.25, 0.1285], ["La", "4c", 0.2353, 0.25, 0.7921], ["La", "4c", 0.3846, 0.25, 0.0477], ["Rh", "4c", 0.1383, 0.25, 0.3783], ["Ga", "4c", 0.3085, 0.25, 0.4991], ["Ga", "4c", 0.486, 0.25, 0.8109]], "relaxed_in": "r²SCAN", "starting_structure": "a calculated one from the Alexandria database"}, "values": {"plasma_frequency_eV": 1.8, "rms_fermi_velocity_1e5_m_per_s": 2.15, "resistivity_times_mean_free_path_1e-16_ohm_m2": 35.3, "lowest_plasma_frequency_eV": 1.22, "highest_plasma_frequency_eV": 2.39, "resistivity_times_mean_free_path_along_best_axis_1e-16_ohm_m2": 20.8, "resistivity_times_mean_free_path_along_worst_axis_1e-16_ohm_m2": 68.2}, "ground_state": {"method": "r²SCAN", "program": "dft", "energy_above_hull_meV_per_atom": 33, "magnetic_order": "none"}, "notes_on_the_results": {"notes": ["The plasma frequency is 2.39 eV along b, 1.59 along c and 1.22 along a, with a root mean square of 1.80. On their own k-mesh, these sums have 0.74 states per eV and atom at the Fermi level.", "The resistivity times λ is 20.8 × 10⁻¹⁶ Ω m² along b, 44.7 along c and 68.2 along a, with a harmonic mean of 35.3."]}, "run_times": {"this_property": ["r²SCAN single point with band energies, 7 runs (24 atoms, 84 k-points): from 35 s (bands at 30 k-points) to 3.3 min (bands at 320 k-points) on 16 vCPUs (Intel Xeon), summing to 12 min.", "BoltzTraP2, band interpolation and Boltzmann transport, 4 runs (24 atoms, 16 bands): from 4 s (30 irreducible k-points) to 6 s (425 irreducible k-points) on 4 vCPUs (AMD EPYC), summing to 19 s.", "Together these used 3.3 vCPU-hours."]}}